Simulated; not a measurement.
{"step": "CH3* → CH2* + H*", "face": "Pt(111)", "about": "Part of a network of reactions for the thermal atomic layer deposition of Pt on itself. The slab was cut from the crystal at rev-vdW-DF2's lattice (a = 3.954 Å), and is 6.8 Å thick, with its lowest 50% of atoms held. In rev-vdW-DF2's tests of this slab with Cl, CO and an adatom, a finer k-mesh than the energies' moved an energy of adsorption by up to 0.02 eV (1.5%), a wider cell (where the site was the same) by 0.03 eV (1.7%), and more held layers by 0.04 eV (2.7%), where the percentages are of those energies' mean size.", "method": "Plane-wave PAW DFT in our DFT code. rev-vdW-DF2 made the structures and vibrations, from starts that learned potentials proposed, and r²SCAN+rVV10, optB88-vdW and RPBE are single points on those structures. optB88-vdW is close kin to rev-vdW-DF2, so their agreement shows little, and RPBE has no dispersion, so it binds large fragments too weakly. A star marks what is adsorbed. Each fragment is alone in its cell on a clean face, where a film that grows is crowded and rough. Energies are electronic, with no zero-point energy unless they say so. The slab is Pt76, with its lowest 38 atoms held, in a cell of 1.29 nm² by 22.5 Å, with a dipole correction. Its k-mesh is 2×2 shifted for structures and 3×3 shifted for energies, which are extrapolated from a Gaussian smearing of 0.2 eV. Each energy had a search for lower electronic states. rev-vdW-DF2's also tested for a magnet, and the other methods have spin only where it found one. Wavenumbers are with the slab held still, so by the reduced mass the stretch of a bond to one of its atoms is too low, by up to about half where that atom is much the lighter. Reactants and products are each at their lowest found, and apart, from runs that aren't among those timed here. Atoms count as bonded within 1.22 times the sum of their covalent radii plus 0.1 Å, and hollows of different stacking aren't told apart.", "search": "The learned potential PET-MAD began 18 scans and 40 guesses with the bonds half made, and refined the lowest, which it also tried at 24 other places. Another learned potential climbed from 32 copies of the lowest tops. DFT tried 1 of the lowest paths, and a lower one may exist. Moves between sites and conformers are taken to be faster than the step. One calculator jumped between all these structures, which is the likely cause of any warning on its trajectory's energy.", "known_errors": ["Against 15 barriers of small molecules on Ru, Rh, Ir and NiAl, derived from measurements (three are those of functionals that match molecular beams, one of them RPBE), the mean absolute error was 0.41 eV (46% of the mean size) in rev-vdW-DF2, 0.50 (55%) in r²SCAN+rVV10, 0.35 (39%) in optB88-vdW and 0.16 (18%) in RPBE. On average rev-vdW-DF2 put the 7 from the gas 0.56 eV (77%) too low, the 5 splittings on the surface 0.29 eV (31%) too low and the 3 recombinations 0.28 eV (22%) too high. In rev-vdW-DF2, 29 differences between them of over 0.2 eV (0.87 on average) were 58% off, and 86% had the right sign. So rev-vdW-DF2 missed our pass mark (0.2 eV and 25%, with differences under 50% off and 85% right in sign). RPBE met it. Trends between faces are barely tested. No measured case had a halogen, a precursor or a large ligand, or was on Mo or a silicide.", "A random 162 steps were searched again on PET-MAD alone, about three times as hard and from another seed. In rev-vdW-DF2 its top was over 0.1 eV lower (about 14% of a typical barrier) in 24, and that much higher in 11. Only 10 of the lower ones were converged saddles that lead to the products, and those were at most 0.5 eV lower.", "As a test of the program alone, VASP made r²SCAN+rVV10 single points on the same structures for 1099 steps of smaller fragments without spin. Its barriers differed from our DFT code's by a mean 0.004 eV (0.6% of their mean size), and by at most 0.03."], "outcome": "The top is a saddle that was converged on DFT's forces, with a negative curvature along its mode. DFT relaxations from its two sides gave the structures before and after it. Those could stop at 0.05 eV/Å, so either may be a shelf and no true minimum.", "top_above_the_reactants_eV": {"rev-vdW-DF2": 0.7, "r²SCAN+rVV10": 0.63, "optB88-vdW": 0.83, "RPBE": 0.88, "range": "0.25 eV, 33% of their mean size (0.20 eV without RPBE)"}, "reaction_energy_eV": {"rev-vdW-DF2": 0.09, "r²SCAN+rVV10": -0.02, "optB88-vdW": 0.22, "RPBE": 0.28, "range": "0.30 eV, 197% of their mean size (0.24 eV without RPBE)", "signs": "too near zero to tell"}, "rates": {"about": "By transition-state theory, at kT/h over the highest in free energy of the top and the two sides, with no tunnelling, diffusion or count of equivalent paths. Where two fragments meet, a constant is per site, and is to be multiplied by both coverages. The adsorbate's atoms vibrate harmonically on a rigid slab, with imaginary modes and those under 50 cm⁻¹ raised to that, which understates the entropy of what is loosely bound.", "°C": [200, 300, 400], "forward": {"rev-vdW-DF2_zero_point_change_to_the_top_eV": -0.12, "rev-vdW-DF2_prefactor_over_the_top_at_300_°C_per_s": "6.7e+11", "log10_rate_constant_per_s": {"rev-vdW-DF2": [5.6, 6.7, 7.5], "r²SCAN+rVV10": [6.4, 7.3, 8.0], "optB88-vdW": [4.2, 5.6, 6.5], "RPBE": [3.7, 5.2, 6.2], "range": [2.7, 2.1, 1.8], "range_without_RPBE": [2.2, 1.7, 1.5]}}, "backward": {"rev-vdW-DF2_zero_point_change_to_the_top_eV": 0.03, "rev-vdW-DF2_prefactor_over_the_top_at_300_°C_per_s": "1.1e+13", "log10_rate_constant_per_s": {"rev-vdW-DF2": [6.2, 7.4, 8.3], "r²SCAN+rVV10": [5.7, 7.0, 8.0], "optB88-vdW": [6.2, 7.4, 8.3], "RPBE": [6.3, 7.5, 8.4], "range": [0.6, 0.5, 0.4], "range_without_RPBE": [0.5, 0.4, 0.3]}}}, "in_rev-vdW-DF2": {"apart": {"CH3*": "C to 1 Pt", "CH2*": "C to 2 Pt", "H*": "H to 3 Pt"}, "along_the_path": {"before": {"eV_against_the_top_on_the_structures_mesh": -0.7, "parting_C1–H2_Å": 1.1, "bonded": "C to 1 Pt"}, "top": {"eV_against_the_top_on_the_structures_mesh": 0.0, "parting_C1–H2_Å": 1.54, "bonded": "C to 2 Pt; H to 1 Pt"}, "after": {"eV_against_the_top_on_the_structures_mesh": -0.51, "parting_C1–H2_Å": 2.97, "bonded": "C to 2 Pt; H to 2 Pt"}}, "at_the_top": {"bonds_to_the_slab_Å": {"C1–Pt(s)": [2.05, 2.17], "H2–Pt(s)": [1.62]}, "own_bonds_Å": {"C1–H3": 1.1, "C1–H4": 1.1}, "bader_charge_e": 0.03, "bader_charges_e": {"C1": -0.18, "H2": 0.07, "H3": 0.07, "H4": 0.07}, "work_function_eV": {"clean": 5.95, "with_it": 5.54}, "d_band_centre_of_the_bonded_atoms_when_clean_eV": -2.18, "largest_move_of_a_slab_atom_Å": 0.18, "wavenumbers_cm-1": "755i 170 334 342 554 713 925 1021 1339 1974 2954 3035", "structure_Å": "C1 0.00 0.00 1.71; H2 1.25 0.89 1.79; H3 -0.62 0.70 2.29; H4 0.45 -0.78 2.34; Pt(s) -1.00 -0.84 0.12; Pt(s) 1.28 0.84 0.17"}}, "run_times": ["a search for a fragment's poses with the learned potential PET-MAD (80 atoms): 150 s on 16 vCPUs (Intel Xeon).", "a search for a step's saddles with the learned potential PET-MAD (80 atoms): 960 s on 16 vCPUs (AMD EPYC).", "rev-vdW-DF2 search for a saddle and its ends in our DFT code, with the learned potential PET-MAD choosing the steps (80 atoms): 630 s on 16 vCPUs (AMD EPYC).", "rev-vdW-DF2 relaxation of a slab in our DFT code (76 atoms): 85 s on 16 vCPUs (Intel Xeon).", "rev-vdW-DF2 single point on a slab in our DFT code, with a search for lower electronic states, 3 runs (76 to 80 atoms): 46 to 1,745 s each on 16 vCPUs (AMD EPYC, Intel Xeon).", "r²SCAN+rVV10 single point on a slab in our DFT code, with a search for lower electronic states, 2 runs (76 to 80 atoms): 208 to 492 s each on 16 vCPUs (AMD EPYC).", "optB88-vdW single point on a slab in our DFT code, with a search for lower electronic states, 2 runs (76 to 80 atoms): 71 to 163 s each on 16 vCPUs (AMD EPYC, Intel Xeon).", "RPBE single point on a slab in our DFT code, with a search for lower electronic states, 2 runs (76 to 80 atoms): 78 to 136 s each on 16 vCPUs (AMD EPYC, Intel Xeon).", "searches for saddles and their ends with a learned potential, and not DFT (80 atoms): 21 s on one shared H100.", "rev-vdW-DF2 force constants of an adsorbate by finite differences in our DFT code (80 atoms): 934 s on 16 vCPUs (Intel Xeon)."]}